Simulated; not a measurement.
{"formula": "LaAuSnTe3", "space_group": "P2_1/m", "property": "Mössbauer parameters", "of": {"nucleus": "119Sn"}, "method": {"name": "r²SCAN+rVV10", "program": "dft", "known_error": "In our tests its isomer shifts missed 27 measured ones by 0.12 mm/s on average, and its splittings were typically a quarter off, and too large for tin(II)."}, "notes": ["The parameters are for atoms at rest. Velocities are for the γ ray of 23.87 keV. The splitting has the sign of eQVzz, for the excited level's tabulated quadrupole moment Q of −132 mb (Stone, IAEA, INDC(NDS)-0833, 2021).", "The isomer shift is against CaSnO₃ or SnO₂, from the density at the nucleus by a straight line that is fitted to the measured shifts of 27 sites. How well it ranks similar crystals hasn't been tested.", "Spin–orbit coupling is left out, which can move the gradients at and beside Au, Sn and Te. In our tests it moved some heavy elements' by next to nothing, and Bi's in Bi₂Se₃ by over half.", "The remaining notes are on the crystal's structure and ground state.", "Without spin–orbit coupling, a narrow gap in r²SCAN+rVV10 of a compound of Sb, Te, Hg or Tl can be too wide as well as too narrow."], "structure": {"cell": {"a": 8.996, "b": 4.339, "c": 9.741, "beta": 100.43}, "sites": [["La", "2e", 0.1671, 0.25, 0.2524], ["Au", "2e", 0.0772, 0.25, 0.5771], ["Sn", "2e", 0.6574, 0.25, 0.1518], ["Te", "2e", 0.0938, 0.25, 0.87], ["Te", "2e", 0.5923, 0.25, 0.8351], ["Te", "2e", 0.7438, 0.25, 0.491]], "relaxed_in": "r²SCAN+rVV10", "starting_structure": "a calculated one from the Alexandria database"}, "values": {"sites": {"Sn": {"isomer_shift_mm_per_s": 3.69, "quadrupole_splitting_mm_per_s": 0.48, "Vzz_1e21_V_per_m2": -5.74, "asymmetry": 0.31, "Vzz_axis": "towards a neighbouring Te"}}}, "ground_state": {"method": "r²SCAN+rVV10", "program": "dft", "energy_above_hull_meV_per_atom": 86, "magnetic_order": "none"}, "notes_on_the_results": {"notes": ["By Löwdin's projections, Sn's valence shell holds 1.90 s and 1.88 p electrons, of which the p orbital along the axis of Vzz holds 0.66 electrons, and the two across it 0.61 each on average. These counts move charge from anions to cations, so they compare only between sites with like neighbours, and to about 0.03 electron. In our tests an imbalance of under 0.2 electron followed the gradient poorly. In a few test crystals an s electron was worth about +3.6 mm/s of shift, and a p electron −0.4."]}, "run_times": {"this_property": ["r²SCAN+rVV10 single point with electric field gradients (12 atoms, 100 k-points): 11 s on 16 vCPUs (AMD EPYC).", "r²SCAN+rVV10 single point (12 atoms, 100 k-points): 18 s on 16 vCPUs (AMD EPYC).", "Together these used 7.7 vCPU-minutes."]}}